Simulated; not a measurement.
{"property": "binding of a point defect to a dislocation", "host": "SiC", "host_structure": "4H", "dislocation": "Frank partial of vacancy type", "burgers_vector": "1/4[0001], 2.52 Å long", "line": "⟨11-20⟩", "fault_plane": "(0001)", "core": "Si core", "form": "a bonding that a classical potential proposed, split or spread over 6 Å", "defect": "P in place of C", "series": ["Substitutes for C, and its vacancy, at the Frank partial of vacancy type (Si core) in 4H-SiC, by defect", "P in place of C at the dislocations of 4H-SiC, by dislocation"], "definition": "The defect's energy in the perfect crystal less that at its best place found at the core, each over the same cell without it, so that a positive value means attraction. The defect is defined by the atoms added and removed, and may take any shape. The main value has the Fermi level at the middle of each method's own gap, and on each side the charge that HSE06 makes stable there, among those found. The cores' own bands keep their filling.", "cell": "A periodic cell of 720 atoms, 12.3 Å long along the line, has two straight dislocations of opposite sign, joined by a ribbon of Frank stacking fault. Each lies 16 Å from the nearest other, and the cell was strained to cancel its mean stress, except along the line. The two cores are chemically unlike. One dislocation takes the defect.", "method": "Plane-wave PAW DFT in our DFT code, at 0 K, with no vibrations or spin–orbit coupling. Every run has a cutoff of 330 eV (the middle of its fade, and below the program's default for many elements) and Gaussian smearing of 0.01 eV. r²SCAN relaxed the structures, at its own lattice. The values in HSE06 and a dielectric-dependent r²SCAN hybrid (15.1% exact exchange, which is 1/ε∞ in r²SCAN) are single points on those. Each supercell's energy follows our DFT code's search for lower electronic states, magnetic ones included. The reference is a perfect supercell of 768 atoms with the same length along the line. Forces are under 0.02 eV/Å, at the k-point (¼, ¼, ¼). Charged cells have Kumagai and Oba's correction, with r²SCAN's static permittivity (a mean of 10.0), and the two cells are aligned by the potential at the atoms farthest from the cores. A charge counts only where our own test finds its carriers bound to the defect, and not spread through the cell or along a core. A carrier that only a hybrid's own relaxation would trap is missed.", "search": "At the core the learned potential PET-MAD made 56 relaxations, from unlike sites and from random leaps. At each charge of the main search another learned potential relaxed 36 starts. DFT relaxed 6 structures: the lowest of those and some sites picked for their strain or bonding, and at other charges its own lowest. The perfect crystal was searched likewise, with 5 in DFT.", "known_errors": "This kind of calculation missed its small check against measurements. In Si, r²SCAN binds neutral O 44% and neutral B 90% more strongly than measured, and neutral Au 53% more weakly, though measurements average over sites. A weaker check of sites, mostly against images of nitride alloys, passed with 9 of 10: in eight cases in GaN, AlN and diamond (four from one experiment) r²SCAN puts the solute on the observed side of the core, as its size alone would, and in GaN it picks the dislocation that gathers more Al, but not the one that gathers more Mg. Binding energies in other hosts, and the charge levels, are unchecked. In 15 repeats, a cell with 1.8 times the atoms changed r²SCAN's binding by 0.025 eV (3%) on average, and by up to 0.08 eV (20%) for a charged dopant in GaAs. In 5, a longer line changed it by 0.016 eV (1%) on average. In 29 random cases, two searches from different seeds, one twice as wide and neither with exchanges of atoms, gave main values within 0.05 eV in 25. For a vacancy and an interstitial in SiC they differed by 0.6 and 0.7 eV (19 and 66%). In 6 cases the energy at some charge differed by over 0.1 eV, so the other charges and the levels are less sure. On 67 bindings in 14 semiconductors, r²SCAN in VASP differed by 0.024 eV (2%) on average, and at most by 0.18 eV (43%), for Cu in InP. That leaves out five in which VASP ended in another spin state, and those in which it gave no value. In 58 tests of r²SCAN, PBEsol and RPBE on small cells, these settings gave forces within 0.5% of those at 600 eV with the default cores.", "charge": {"at_the_core": 1, "in_the_perfect_crystal": 1}, "binding_energy_eV": {"r²SCAN": 2.18, "HSE06": 2.17, "dielectric-dependent r²SCAN hybrid": 2.24}, "agreement": "All find attraction. They span 0.07 eV, or 3% of their mean size.", "by_charge": {"+1": {"r²SCAN at the core": "4 Si at 2.19–2.30 Å, 0.0 μB", "r²SCAN in the perfect crystal": "4 Si at 2.15 Å, 0.0 μB", "binding_eV": {"r²SCAN": 2.18, "HSE06": 2.17}}, "0": {"r²SCAN at the core": "leaves electrons in a band", "r²SCAN in the perfect crystal": "leaves electrons in a band"}, "−1": {"r²SCAN at the core": "not calculated", "r²SCAN in the perfect crystal": "leaves electrons in a band"}}, "charge_levels": {"about": "Transitions between the charges that count, in eV above the perfect crystal's valence edge, so with no shallow, hydrogen-like ones. HSE06 has only the charges that r²SCAN makes stable in or near its gap, at the core or in the crystal. The core's are given only within the window in which the clean core stays neutral, as judged by the clean array's bands and by opening a bond to trap two carriers.", "r²SCAN": {"crystal's_gap": 2.61, "in_the_perfect_crystal": "none found", "window": [0.57, 1.74], "at_the_core": "none found", "binding_eV_with_the_Fermi_level_at_the_window's_ends": [2.18, 2.18]}, "HSE06": {"crystal's_gap": 3.14, "in_the_perfect_crystal": "none found", "window": [0.59, 2.27], "at_the_core": "none found", "binding_eV_with_the_Fermi_level_at_the_window's_ends": [2.17, 2.17]}}, "by_place": {"about": "r²SCAN's binding at each unlike place that it relaxed, with the charge +1 there and in the perfect crystal. The crystal has hexagonal and cubic sites, and the reference is the lower, so a place of the other sort includes their difference.", "columns": ["x from the core's middle (Å)", "y", "the clean site's volume (% over the crystal's)", "nearest atoms", "binding (eV)"], "rows": [[2.7, 0.0, 19.3, "4 Si at 2.19–2.30 Å", 2.18], [2.1, 2.8, 6.3, "4 Si at 2.16–2.25 Å", 1.12], [0.0, 0.8, 8.6, "4 Si at 2.15–2.23 Å", 0.99], [-7.5, 8.8, 0.2, "4 Si at 2.14–2.16 Å", -0.06, "between the dislocations"], [-1.4, -3.6, -6.8, "4 Si at 2.09–2.15 Å", -0.64]]}, "structures_in_r²SCAN": {"about": "Of the main states. Atoms are given in Å from the guest, with z along the line, and at the core y normal to (0001). The crystal's nearest neighbours are 1.89 Å apart. A Löwdin charge depends on its basis, and suits only a comparison of the two places.", "clean_core": {"period_ang": 3.08, "in_6.16_ang_of_line": {"rings_of_3_4_5_or_7_atoms": {"5": 6, "7": 10}, "atoms_without_their_four_usual_neighbours": {"Si bonded to 3 C and 1 Si": 8}}, "shortest_and_longest_bonds_ang": {"Si–C": [1.82, 2.07], "Si–Si": [2.26, 2.51]}, "least_and_greatest_bond_angle_deg": [85, 136]}, "at_the_core": {"ang_from_the_core's_middle": 2.7, "side": "away from the extra half-plane (stretched)", "clean_site's_Voronoi_volume_percent_over_the_crystal's": 19.3, "clean_site's_neighbours": {"Si": 4}, "electron's_potential_energy_at_the_clean_site_over_the_far_atoms'_eV": -0.68, "nearest_atoms": "4 Si at 2.19–2.30 Å", "ang_off_its_site": 0.07, "host_atoms_that_moved_over_0.3_bonds": 0, "Lowdin_charge_e": -0.12, "moment_added_to_the_cell_muB": 0.0, "charge_correction_eV": 0.07, "atoms": ["P 0.00 0.00 0.00", "Si -0.95 0.98 1.72", "Si -0.96 0.98 -1.75", "Si 2.15 0.75 0.04", "Si 0.15 -2.30 0.08", "C 0.04 0.08 -3.11", "C 0.04 0.07 3.12", "C 1.11 -2.67 -1.48", "C -2.82 0.82 1.42", "C 2.92 0.02 -1.51", "C -0.67 2.89 -1.49", "C 1.11 -2.67 1.64", "C 2.92 0.02 1.60", "C 2.07 2.67 0.08", "C -0.67 2.90 1.63"]}, "in_the_perfect_crystal": {"nearest_atoms": "4 Si at 2.15 Å", "ang_off_its_site": 0.03, "host_atoms_that_moved_over_0.3_bonds": 0, "Lowdin_charge_e": -0.11, "moment_added_to_the_cell_muB": 0.0, "charge_correction_eV": 0.07, "atoms": ["P 0.00 0.00 0.00", "Si -1.01 0.74 -1.74", "Si -1.01 0.74 1.74", "Si 2.02 0.74 0.00", "Si 0.00 -2.15 0.00", "C 0.90 -2.54 1.57", "C 0.91 -2.54 -1.57", "C -1.81 -2.54 0.00", "C 0.00 0.02 3.12", "C 0.00 0.02 -3.12", "C 2.71 0.03 1.57", "C 2.71 0.02 -1.57", "C -2.72 0.03 -1.56", "C -2.72 0.03 1.56", "C 1.81 2.59 0.00", "C -0.91 2.59 -1.56", "C -0.91 2.59 1.57", "Si 0.00 3.18 0.00"]}}, "run_times": ["r²SCAN relaxation of the host alone in the dipole's cell, with a search for lower electronic states, in our DFT code (720 atoms): 504 s on 16 vCPUs (AMD EPYC).", "a search of a defect's sites and shapes, with the learned potential PET-MAD, 2 runs (720 to 768 atoms): 260 to 285 s each on 16 vCPUs (AMD EPYC).", "r²SCAN relaxation of the defect in the dipole's cell, with a search for lower electronic states, in our DFT code, 6 runs (720 atoms): 24 to 57 s each on one H100.", "relaxations with a learned potential, and not DFT, 6 runs (720 to 768 atoms): 7 to 14 s each on one shared H100.", "HSE06 single point of the defect in the dipole's cell, with a search for lower electronic states, in our DFT code (720 atoms): 42 s on one H100.", "HSE06 single point of the host alone in the dipole's cell, with a search for lower electronic states, in our DFT code (720 atoms): 39 s on one H200.", "r²SCAN relaxation of carriers that the clean core traps, in the dipole's cell, with a search for lower electronic states, in our DFT code, 2 runs (720 atoms): 547 to 781 s each on 16 vCPUs (AMD EPYC).", "HSE06 single point of carriers that the clean core traps, in the dipole's cell, with a search for lower electronic states, in our DFT code (720 atoms): 39 s on one H200.", "dielectric-dependent r²SCAN hybrid single point of the defect in the dipole's cell, with a search for lower electronic states, in our DFT code (720 atoms): 59 s on one H100.", "dielectric-dependent r²SCAN hybrid single point of the host alone in the dipole's cell, with a search for lower electronic states, in our DFT code (720 atoms): 57 s on one H200.", "r²SCAN relaxation of the host alone in the perfect supercell, with a search for lower electronic states, in our DFT code (768 atoms): 617 s on 16 vCPUs (AMD EPYC).", "r²SCAN relaxation of the defect in the perfect supercell, with a search for lower electronic states, in our DFT code, 5 runs (768 atoms): 25 to 55 s each on one H100.", "HSE06 single point of the defect in the perfect supercell, with a search for lower electronic states, in our DFT code (768 atoms): 46 s on one H100.", "HSE06 single point of the host alone in the perfect supercell, with a search for lower electronic states, in our DFT code (768 atoms): 44 s on one H200.", "dielectric-dependent r²SCAN hybrid single point of the defect in the perfect supercell, with a search for lower electronic states, in our DFT code (768 atoms): 65 s on one H100.", "dielectric-dependent r²SCAN hybrid single point of the host alone in the perfect supercell, with a search for lower electronic states, in our DFT code (768 atoms): 69 s on one H200."]}